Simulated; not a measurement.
{"formula": "Ca2PdAs2", "space_group": "C2/m", "property": "band gap", "method": {"name": "HSE06, without phonons or spin–orbit coupling", "program": "dft", "known_error": "In our tests HSE06 closed several narrow gaps, of up to 0.3 eV, and an optical one of 0.75 eV. A zero can also be false where the real crystal has a lower symmetry."}, "values": {"band_gap_eV": 0.0}, "structure": {"cell": {"a": 10.58, "b": 4.385, "c": 10.83, "beta": 117.16}, "sites": [["Ca", "4i", 0.0904, 0, 0.3999], ["Ca", "4i", 0.2981, 0, 0.8596], ["Pd", "4i", 0.4339, 0, 0.1866], ["As", "4i", 0.0333, 0, 0.9034], ["As", "4i", 0.3734, 0, 0.3891]], "relaxed_in": "r²SCAN", "starting_structure": "a calculated one from the Alexandria database"}, "ground_state": {"method": "r²SCAN", "program": "dft", "energy_above_hull_meV_per_atom": 53, "band_gap_eV": 0.0, "magnetic_order": "none"}, "run_times": {"this_property": ["HSE06 single point with band energies (10 atoms, 100 k-points, bands at 9 k-points): 50 s on 16 vCPUs (AMD EPYC)."]}}